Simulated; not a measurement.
{"formula": "PtAlO2", "space_group": "R-3m", "property": "optical response and colour of a metal", "method": {"name": "r²SCAN", "program": "dft", "known_error": "In our tests on 21 metals, its reflectance near 633 nm missed the measured one by 4 percentage points in the median, but by 19 to 28 in copper, TiN and AuAl₂, and in an earlier test by 38 in VN."}, "notes": ["The spectrum is that of independent particles, without local fields or spin–orbit coupling. The free electrons' damping isn't calculated, but taken as 0.1 eV. The transitions between bands are smeared by 0.1 eV, and their lifetimes, which would smooth peaks and dips, are left out.", "A reflectance is a flat surface's at normal incidence, and the colour is that of its mirror reflection in daylight. They and ε are means over polarisations. The film is free-standing and has that mean ε, and the sunlight is AM1.5G. The sphere is far smaller than the wavelength, and a value for a range is a mean over photon energy. The dip is the lowest clear local minimum from 390 to 750 nm, and its place is only rough.", "The lowest plasmon is taken as the first energy at which ε₁ rises through zero with an ε₂ under 2, or under 5 if that zero is sharp. The strongest peak of energy loss can lie far higher."], "values": {"unscreened_plasma_energy_of_free_electrons_eV": 4.85, "least_unscreened_plasma_energy_over_polarisations_eV": 0.49, "polarisation_of_plasmon_and_onset": "across c", "lowest_plasmon_eV": 5.35, "interband_onset_eV": null, "reflectance_percent": {"450 nm": 32, "550 nm": 28, "633 nm": 40, "650 nm": 42}, "permittivity_at_633_nm": {"ε1": -0.21, "ε2": 3.5}, "dip_in_reflectance": {"wavelength_nm": 560, "reflectance_percent": 28}, "interband_ε2": {"0.5 eV": 14, "0.75 eV": 9.6, "1 eV": 6.8, "1.25 eV": 5.0, "1.5 eV": 4.0, "2 eV": 3.2, "3 eV": 5.2, "5 eV": 1.2}, "plasmonic_quality_−ε1/ε2_at_633_nm": 0.06, "colour_CIELAB": {"L*": 62, "a*": 8, "b*": -1, "C*": 8}, "sunlight_absorbed_by_an_opaque_piece_percent": 53, "daylight_through_a_10_nm_film_percent": 66, "width_of_hyperbolic_range_eV": 1.48, "absorption_of_a_small_sphere_in_water_um2_per_um3": {"400 to 700 nm": 22, "700 to 1350 nm": 6.1}, "mean_interband_ε2_from_800_to_2500_nm": 7.4}, "structure": {"cell": {"a": 2.825, "c": 18.002}, "sites": [["Pt", "3a", 0, 0, 0], ["Al", "3b", 0, 0, 0.5], ["O", "6c", 0, 0, 0.1134]], "relaxed_in": "r²SCAN", "starting_structure": "a calculated one from the Alexandria database"}, "ground_state": {"method": "r²SCAN", "program": "dft", "energy_above_hull_meV_per_atom": 0, "magnetic_order": "none"}, "notes_on_the_results": {"notes": ["The free electrons' plasma energy is 4.85 eV (5.9 across c and 0.5 along c). The plasmon is given for light polarised across c, where the crystal conducts best. That polarisation's ε₁ first rises through zero at 2.20 eV, but with an ε₂ of 5.7 that is too damped to count as a plasmon. The lowest zero that is sharp, or has little loss, is the plasmon at 5.35 eV. By axis, the lowest plasmons are: 5.35 eV (a zero at 2.20 eV is too damped) across c and none under 8 eV (a zero at 0.17 eV is too damped) along c.", "Up to 8 eV, the mean ε₂ of the transitions between bands has local peaks of 15 at 0.4 eV, 6.7 at 3.3 eV and 4.3 at 6.0 eV. For light polarised across c, the ε₂ of the transitions between bands is already over 1 at 0.3 eV, the lowest energy that is looked at, so no onset is given. A clear window, in which it stays under 1 just above the plasmon, is looked for only where the plasmon lies under 5 eV.", "At 633 nm, by axis, ε is −3.4 + 5.2i across c and 6.1 + 0.17i along c. Depending on the polarisation, it reflects 50% across c and 18% along c, a contrast of 32 points.", "Between 0.5 and 5 eV, a small sphere of it in water absorbs with its most prominent peak at 4.33 eV, where its cross-section for each volume is 175 μm² per μm³ and ε is −3.2 + 1.7i for the polarisation that absorbs most. The sphere's plasmon needs ε₁ near −3.5 and a small ε₂.", "From 0.3 eV, the lowest energy that is looked at, to 1.78 eV the crystal is hyperbolic: ε₁ is negative for one polarisation and positive for another, and in both larger in size than ε₂. The loss matters least at 0.52 eV, where ε is −113 + 44i across c and 5.1 + 0.36i along c. Its upper end is set by the negative ε₁, and just beyond it ε is −5.6 + 5.7i across c. The next widest such range is from 4.02 to 4.68 eV."]}, "run_times": {"this_property": ["r²SCAN single point with independent-particle optics (4 atoms, 1,350 k-points, 20 empty bands): 7.5 min on 4 vCPUs (AMD EPYC)."]}}